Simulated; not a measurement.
{"formula": "RbTlHfBr6", "space_group": "P-31c", "property": "electric field gradients and quadrupole couplings", "method": {"name": "r²SCAN+rVV10", "program": "dft", "known_error": "In our tests on 74 crystals, 83 quadrupole couplings of various elements lay typically 10% from the measured ones, and within 25% four times in five, though small ones can be far off."}, "notes": ["The gradients are for atoms at rest. Vzz is the tensor's principal value of largest size. A coupling is the size of eQVzz/h, for the isotope's tabulated quadrupole moment Q (Stone, IAEA, INDC(NDS)-0833, 2021).", "Spin–orbit coupling is left out, which can move the gradients at and beside Tl and Hf. In our tests it moved some heavy elements' by next to nothing, and Bi's in Bi₂Se₃ by over half.", "We haven't compared a gradient at Tl with measurement, so the known error doesn't cover it.", "The remaining notes are on the crystal's structure and ground state.", "The gap of a halide in r²SCAN+rVV10 is typically 25 to 35% too narrow, by our tests.", "With spin–orbit coupling a gap in r²SCAN+rVV10 is usually too narrow, so it needn't be nearer the real one than the gap without."], "structure": {"cell": {"a": 7.946, "c": 12.409}, "sites": [["Rb", "2b", 0, 0, 0], ["Tl", "2c", "1/3", "2/3", 0.25], ["Hf", "2d", "2/3", "1/3", 0.25], ["Br", "12i", 0.0628, 0.4011, 0.6281]], "relaxed_in": "r²SCAN+rVV10", "starting_structure": "a calculated one from the Alexandria database"}, "values": {"sites": {"Rb": {"Vzz_1e21_V_per_m2": 1.75, "asymmetry": 0.0, "isotope": "87Rb", "quadrupole_coupling_size_MHz": 5.64, "highest_NQR_line_MHz": 2.82}, "Tl": {"Vzz_1e21_V_per_m2": 5.92, "asymmetry": 0.0}, "Hf": {"Vzz_1e21_V_per_m2": 0.23, "asymmetry": 0.0, "isotope": "177Hf", "quadrupole_coupling_size_MHz": 18.6, "highest_NQR_line_MHz": 3.99}, "Br": {"Vzz_1e21_V_per_m2": 14.4, "asymmetry": 0.49, "Vzz_axis": "towards a neighbouring Hf", "isotope": "79Br", "quadrupole_coupling_size_MHz": 107, "highest_NQR_line_MHz": 55.8}}}, "ground_state": {"method": "r²SCAN+rVV10", "program": "dft", "energy_above_hull_meV_per_atom": 76, "magnetic_order": "none"}, "notes_on_the_results": {"notes": ["By Löwdin's projections, Br's p orbital along the axis of Vzz holds 1.73 electrons, and the two across it 1.85 each on average. These counts move charge from anions to cations, so they compare only between sites with like neighbours, and to about 0.03 electron. In our tests an imbalance of under 0.2 electron followed the gradient poorly."]}, "run_times": {"this_property": ["r²SCAN+rVV10 single point with electric field gradients (18 atoms, 75 k-points): 16 s on 16 vCPUs (Intel Xeon).", "r²SCAN+rVV10 single point (18 atoms, 75 k-points): 33 s on 16 vCPUs (Intel Xeon).", "Together these used 13 vCPU-minutes."]}}